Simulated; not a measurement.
{"formula": "MgNiSiO4", "space_group": "Pnma", "property": "dielectric response", "method": {"name": "r²SCAN+U (U = 2.4 eV on Ni) finite displacements for the vibrations and the Born charges, by forces and Berry phases, and HSE06 perturbation theory for the electronic permittivity, at 0 K, in its magnetic order and averaged over that order's domains", "program": "dft", "known_error": "In our tests of this method on magnetic insulators in which HSE06 gave a value, most of them with a U, the electronic permittivity was typically 5% from the measured one (12 crystals, whose mean errors reached 10%), and the static one typically 7% (15, many measured at room temperature, whose mean errors reached 21%)."}, "notes": ["Perturbation theory here doesn't take r²SCAN with spin, so the electronic permittivity is HSE06's, on the same structure.", "The indices and the reflectance, at normal incidence, hold well below the gap and above the vibrations, and the polarisability is by Clausius and Mossotti's relation. A single permittivity is a mean over directions, and the single index and the reflectance follow from the mean electronic permittivity. The principal indices are listed lowest first, and the birefringence is their spread.", "Tensors have x along a and y in the plane of a and b, and a Born tensor is that of the atom at its site's listed position, with a row for each direction of the field. An element's sites are numbered in the structure's order.", "The listed frequencies are harmonic, at Γ and transverse, with each degenerate set given once. Stability away from Γ wasn't calculated.", "The remaining notes are on the crystal's structure and ground state.", "In our tests on oxides of divalent Mn or Ni, the gap in r²SCAN with a U was mostly too narrow, by up to 1.8 eV.", "r²SCAN+U can choose the wrong magnetic order, or give one to a crystal that really has none."], "structure": {"cell": {"a": 10.207, "b": 5.944, "c": 4.739}, "sites": [["Mg", "4c", 0.2246, 0.25, 0.4883], ["Ni", "4a", 0, 0, 0], ["Si", "4c", 0.407, 0.25, 0.9243], ["O", "4c", 0.0551, 0.25, 0.7188], ["O", "4c", 0.4065, 0.25, 0.266], ["O", "8d", 0.1627, 0.5319, 0.2754]], "relaxed_in": "r²SCAN+U (U = 2.4 eV on Ni)", "starting_structure": "a calculated one from the Open Quantum Materials Database"}, "values": {"static_permittivity": 6.99, "electronic_permittivity": 3.07, "ionic_permittivity": 3.93, "refractive_index": 1.75, "principal_refractive_indices": [1.697, 1.758, 1.799], "birefringence": 0.102, "reflectance_below_the_gap": 0.075, "electronic_polarisability_Å3_per_formula_unit": 7.0, "static_permittivity_tensor": [[6.64, 0, 0], [0, 6.95, 0], [0, 0, 7.39]], "electronic_permittivity_tensor": [[2.88, 0, 0], [0, 3.09, 0], [0, 0, 3.24]], "born_charges_e": [{"site": "Mg", "mean": 2.17, "tensor": [[2.46, 0, 0.15], [0, 2.06, 0], [-0.07, 0, 1.99]]}, {"site": "Ni", "mean": 1.93, "tensor": [[1.54, -0.32, 0.13], [-0.37, 2.06, -0.24], [0.03, -0.04, 2.19]]}, {"site": "Si", "mean": 2.99, "tensor": [[2.39, 0, 0.06], [0, 2.96, 0], [-0.14, 0, 3.61]]}, {"site": "O1", "mean": -1.74, "tensor": [[-1.71, 0, -0.04], [0, -1.73, 0], [0.02, 0, -1.79]]}, {"site": "O2", "mean": -1.82, "tensor": [[-1.32, 0, -0.17], [0, -1.59, 0], [-0.16, 0, -2.55]]}, {"site": "O3", "mean": -1.76, "tensor": [[-1.68, 0.21, -0.01], [0.18, -1.88, -0.16], [-0.09, -0.05, -1.73]]}], "infrared_active_frequencies_cm-1": [122, 164, 167, 200, 232, 236, 248, 249, 273, 290, 290, 308, 346, 353, 364, 367, 374, 392, 396, 405, 470, 477, 480, 489, 516, 519, 562, 586, 831, 832, 872, 880, 931, 958, 963], "permittivity_that_each_adds": [0.0, 0.0, 0.0, 0.01, 0.08, 0.02, 0.04, 0.0, 0.0, 0.0, 0.04, 0.18, 0.46, 0.77, 0.56, 0.15, 0.1, 0.02, 0.17, 0.11, 0.05, 0.24, 0.02, 0.07, 0.05, 0.0, 0.23, 0.0, 0.01, 0.01, 0.12, 0.19, 0.05, 0.15, 0.0], "other_optical_frequencies_cm-1": [91, 164, 172, 183, 192, 193, 226, 226, 245, 248, 256, 288, 321, 322, 326, 329, 331, 333, 350, 351, 359, 366, 378, 384, 388, 418, 426, 435, 446, 466, 484, 536, 570, 574, 576, 592, 616, 825, 835, 861, 868, 889, 908, 921, 955, 964], "highest_polar_longitudinal_frequency_cm-1": 1061}, "measured": ["Measured: static permittivity 6.61 (olivine, ceramic, microwave frequency, 91.1% dense, Hakki-Coleman resonator)."], "ground_state": {"method": "r²SCAN+U", "program": "dft", "energy_above_hull_meV_per_atom": 0, "magnetic_order": "antiferromagnetic"}, "notes_on_the_results": {"notes": ["Of the 3.93 that the ions add to the mean permittivity, 0.77 comes from the vibration at 353 cm⁻¹ (kinetic energy 37% O, 37% Mg and 16% Ni), 0.56 from that at 364 cm⁻¹ (57% Mg and 34% O) and 0.46 from that at 346 cm⁻¹ (39% O, 31% Ni, 15% Mg and 15% Si). The lowest vibration that adds 0.1 or more is at 308 cm⁻¹ (76% O and 16% Mg), and adds 0.18. The polar vibrations' mean frequency, weighted by what each adds and taken over inverse squares, is 394 cm⁻¹. That leaves out those under 236 cm⁻¹, which together add only 0.09.", "The lowest optical vibration's kinetic energy is 48% Ni, 31% O and 15% Si, and the highest one's 58% O and 42% Si.", "The structure's symmetry forbids piezoelectricity.", "For comparison, the crystal was relaxed again and calculated wholly in PBEsol, with a U of 6.2 eV on Ni. Its volume there is 0.4% larger. Its gap on the k-mesh is then 3.75 eV. That gives a mean electronic permittivity of 3.35 and a static one of 7.43, with the lowest vibration at 88 cm⁻¹. That relaxation, and any run in PBEsol with phonons or Berry phases, count in this record's times, but not in its values."]}, "run_times": {"this_property": ["r²SCAN+U finite-difference Γ-point phonons with their ground state (56 atoms, 16 k-points, spin-polarised): 14 min on 16 vCPUs (AMD EPYC).", "r²SCAN+U single point with Berry-phase polarisation, 51 runs (56 atoms, 36 k-points, spin-polarised): 22 s to 2.2 min each on 16 vCPUs, summing to 45 min.", "HSE06 single point (56 atoms, 8 k-points, spin-polarised): 94 s on 16 vCPUs (AMD EPYC).", "HSE06 DFPT permittivity and Born charges with their ground state (56 atoms, 8 k-points, further k-points of its own for the field's response, spin-polarised): 7.2 min on 32 vCPUs (AMD EPYC).", "PBEsol+U single point (56 atoms, 16 k-points, spin-polarised): 39 s on 4 vCPUs (AMD EPYC).", "PBEsol+U single point (56 atoms, 72 k-points, spin-polarised): 32 s on 16 vCPUs (AMD EPYC).", "PBEsol+U relaxation (56 atoms, 16 k-points, spin-polarised, 5 steps): 21 s on 16 vCPUs (AMD EPYC).", "PBEsol+U single point with band energies, 2 runs (56 atoms, 72 k-points, spin-polarised): 31 s (bands at 4 k-points) and 1.9 min (bands at 54 k-points) on 16 vCPUs (AMD EPYC).", "PBEsol+U DFPT Γ-point phonons, permittivity and Born charges with their ground state (56 atoms, 16 k-points, further k-points of its own for the field's response, spin-polarised): 5.1 min on 16 vCPUs (AMD EPYC).", "Together these used 22 vCPU-hours."]}}